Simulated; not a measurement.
{"material": "amorphous Zr₈₇Sc₁₃ oxynitride with 49% N", "nominal_atomic_percent": {"N": 29.82, "O": 31.03, "Sc": 5.09, "Zr": 34.06}, "how_its_cells_were_made": "The learned potential PET-MAD-S 1.6 cooled 6 melts of about 97 atoms (starting temperature 3900 to 4300 K) at 85 to 270 K/ps, with its pressure corrected to DFT's, to 45% of their starting temperature, and then to 300 K in a few ps. VASP, in r²SCAN+rVV10 without spin, then relaxed each glass's atoms and volume at 0 K. Springs kept the hot anions from pairing. So fast a quench leaves more disorder than a real glass has, and the composition may really crystallise or unmix.", "remarks": ["Some of these results are doubtful; see the notes after them."], "cell": "Number 1 of 5. One cell's values scatter about the glass's.", "atoms_in_the_cell": {"N": 29, "O": 30, "Sc": 5, "Zr": 33}, "structure": {"method": "A learned potential's quench, last relaxed in r²SCAN+rVV10 by our DFT code.", "cubic_cell_side_angstrom": 10.883, "positions_angstrom": {"N": [[2.05, 0.14, 9.01], [7.57, 0.06, 4.35], [8.01, 9.42, 1.49], [9.79, 3.94, 10.03], [1.54, 3.58, 8.17], [10.5, 0.91, 7.15], [8.53, 1.49, 2.34], [7.1, 4.95, 6.43], [5.48, 8.86, 0.89], [0.25, 6.27, 6.72], [3.51, 6.33, 6.66], [8.27, 6.74, 0.79], [5.7, 1.07, 0.99], [4.73, 10.88, 3.43], [5.34, 1.19, 5.81], [0.14, 10.35, 1.91], [4.44, 6.26, 9.39], [7.64, 1.48, 7.24], [10.59, 7.24, 3.66], [1.25, 9.14, 6.13], [4.71, 3.78, 0.7], [8.67, 6.47, 8.66], [2.16, 3.54, 4.78], [2.84, 7.69, 0.98], [2.32, 1.42, 2.98], [4.32, 9.25, 6.43], [2.44, 9.09, 3.51], [10.11, 4.12, 2.73], [9.56, 3.44, 6.25]], "O": [[10.32, 1.2, 9.98], [1.66, 5.71, 9.98], [0.0, 1.78, 4.3], [2.04, 4.45, 1.4], [6.07, 8.14, 3.97], [10.08, 9.99, 4.61], [9.6, 9.17, 7.24], [7.67, 6.0, 3.3], [0.21, 9.33, 10.03], [7.13, 3.08, 4.03], [6.66, 4.27, 9.19], [4.71, 3.78, 6.57], [7.48, 3.78, 0.95], [0.39, 2.33, 1.05], [4.77, 2.76, 3.15], [5.59, 9.65, 9.07], [4.93, 1.74, 8.89], [8.54, 7.16, 5.91], [2.27, 7.93, 8.56], [5.32, 5.26, 4.17], [2.42, 1.37, 6.39], [8.15, 9.29, 9.69], [7.82, 1.54, 10.14], [3.01, 10.84, 0.75], [0.06, 7.13, 0.98], [2.47, 2.26, 10.51], [2.67, 6.47, 4.02], [5.36, 6.16, 1.61], [7.11, 9.76, 6.71], [6.08, 7.25, 7.36]], "Sc": [[9.24, 2.06, 8.46], [9.19, 2.85, 3.98], [6.11, 2.67, 10.37], [5.88, 0.37, 7.67], [9.37, 8.51, 0.22]], "Zr": [[6.62, 10.25, 0.01], [3.88, 9.56, 1.93], [9.2, 5.37, 6.94], [3.57, 4.99, 5.1], [5.98, 4.37, 2.32], [1.85, 5.79, 7.84], [5.47, 5.28, 7.84], [8.21, 5.25, 10.21], [1.18, 3.27, 2.88], [3.78, 1.9, 1.37], [3.82, 5.66, 0.34], [6.45, 1.31, 3.02], [0.62, 2.63, 6.24], [1.56, 7.42, 2.67], [9.19, 2.37, 0.62], [9.07, 10.49, 2.84], [2.92, 1.82, 8.44], [2.88, 8.21, 5.47], [1.07, 10.72, 3.66], [1.0, 3.76, 10.36], [10.49, 7.96, 5.58], [5.74, 9.97, 4.98], [3.61, 1.72, 4.74], [8.77, 10.86, 6.14], [7.87, 8.25, 8.01], [6.68, 2.88, 6.05], [9.56, 6.03, 2.39], [6.76, 7.71, 1.96], [6.77, 6.46, 5.08], [1.46, 7.73, 10.43], [1.04, 0.42, 0.07], [0.64, 10.12, 7.88], [4.37, 8.2, 8.28]]}}, "density": {"method": "The volume that VASP's r²SCAN+rVV10 gave after the learned potential's quench.", "known_error": "It was 4% from the measured density (root mean square) in 45 oxide glasses and dense films.", "g_per_cm3": 5.31}, "thermal_conductivity": {"method": "Calculated by the harmonic theory of Allen and Feldman, in r²SCAN+rVV10 without spin, by our plane-wave PAW DFT code. That relaxed the cell's atoms again at its volume, to 0.003 eV/Å, and found its force constants by perturbation theory, at 500 eV and Γ. They were interpolated to 4×4×4 wavevectors, with the long-ranged forces of the Born charges. A mode's diffusivity sums its couplings to the others by the heat flux, and we gave that sum's delta function a Gaussian's standard deviation of 1.2 meV, which is four spacings of the lower half of the modes. The modes have Bose–Einstein statistics, and the structure is frozen at every temperature. Anharmonicity, the long free paths of sound waves, any electrons' heat and a film's interfaces are left out.", "known_error": "It usually reads low, and it failed its check on films. For about 55 bulk oxide glasses at room temperature, it gave a median 0.8 of the measured value, and 0.65 to 1.1 for eight in ten. About a quarter of those were measured as diffusivities, which we multiplied by our own heat capacities. For 19 oxide and nitride films the median was 0.8 too, but that range was 0.5 to 1.6, and it predicted the changes between one laboratory's films no better than assuming none. In–Zn and In–Ga–Zn oxides read 0.45 to 0.75, and no oxide of Hf or Zr could be checked. Other temperatures are nearly unchecked, and the cold values can be much lower still, as Si₃N₄'s was at 100 K.", "at_300_k_w_per_m_k": 1.02, "along_x_y_and_z_at_300_k_w_per_m_k": [1.06, 0.949, 1.05], "by_temperature_w_per_m_k": {"100 K": 0.509, "150 K": 0.712, "200 K": 0.854, "250 K": 0.951, "300 K": 1.02, "400 K": 1.1, "500 K": 1.15, "600 K": 1.18}}, "dielectric_response": {"method": "Perturbation theory in r²SCAN+rVV10 by our DFT code, on a shifted 2×2×2 mesh, with the ions' part from the harmonic modes at Γ. One soft mode can dominate that part in a cell.", "known_error": "These weren't themselves checked against measurements. In 356 oxide cells both constants were a median 2% above those of a method in VASP, whose static constant erred by about 25% against measured oxides. That one was 1.6 to 1.8 times too high for five of nine films with much La or Zr, and only 0.4 to 0.6 of the four highest measured constants, those of Nb₂O₅, SrTa₂O₆, LaLuO₃ and a bismuth borate.", "electronic_dielectric_constant": 6.41, "static_dielectric_constant": 26.7, "mean_born_charges_e": {"N": -3.48, "O": -2.79, "Sc": 3.74, "Zr": 5.02}}, "notes_on_the_results": {"remarks": ["3 of the 6 melts showed Bragg peaks at first, and ended amorphous only when cooled again, faster.", "1 of the 6 melts ended with crystallites or stacked layers, and is left out."]}, "run_times": ["r²SCAN+rVV10 relaxation, perturbation theory with a field and Allen–Feldman sums in our DFT code (97 atoms): 447 s on 16 vCPUs (AMD EPYC)."]}